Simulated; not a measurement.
{"formula": "Mg3Ta2O8", "space_group": "C2/c", "property": "surface energy and band edges", "of": {"face": "(0 0 1)", "termination": "Mg, with O at 0.65 Å beneath it as cut"}, "method": {"name": "r²SCAN on a slab, with HSE06 for the band edges that are marked so", "program": "dft", "known_error": "In our tests on ten faces, ionisation energies were on average 0.4 eV off in HSE06 and 0.8 in r²SCAN, and up to 1.1 and 1.7 too low (MgO), and seven faces' affinities 0.3 and 0.4 eV off on average, and up to 0.9 and 1.2; the surface energy is untested."}, "notes": ["The band edges are the crystal's own, and leave out the face's states in the gap.", "The cut parts a slightly buckled plane of atoms, and a face that ends in the whole plane can have very different values.", "The cut breaks 10.7 Mg–O (1.95 to 2.02 Å) and 5.3 Ta–O (2.02 Å) bonds per nm², for the two new faces together.", "The slab is bare and stoichiometric. A learned potential (PET-OMat) chose its cut and starting positions, from which r²SCAN relaxed it, with its middle held. A reconstruction may have been missed.", "The values leave out spin–orbit coupling.", "The remaining notes are on the crystal's structure and ground state.", "In a wide-gap oxide of Ti, V, Nb, Ta, Mo or W, the gap in r²SCAN is typically 0 to 15% below the measured edge of absorption, by our tests."], "caution": "Some of these results are doubtful; see the notes after them.", "values": {"surface_energy_J_per_m2": 0.87, "ionisation_energy_eV": 7.75, "electron_affinity_eV": 2.64, "ionisation_energy_hse06_eV": 8.52, "electron_affinity_hse06_eV": 2.27, "gap_at_face_eV": 4.69, "filled_surface_states_above_valence_top_eV": 0.42, "tensile_surface_stress_averaged_over_directions_N_per_m": 2.0, "outer_atoms_move_out_from_slab_middle_A": {"Mg": -1.03}}, "structure": {"cell": {"a": 8.895, "b": 8.407, "c": 9.479, "beta": 115.39}, "sites": [["Mg", "4e", 0, 0.2439, 0.25], ["Mg", "8f", 0.1576, 0.4708, 0.9941], ["Ta", "8f", 0.0821, 0.1421, 0.6271], ["O", "8f", 0.0358, 0.1002, 0.105], ["O", "8f", 0.0579, 0.3624, 0.582], ["O", "8f", 0.1488, 0.1423, 0.8548], ["O", "8f", 0.1966, 0.383, 0.3506]], "relaxed_in": "r²SCAN", "starting_structure": "a guess, made by putting other elements into another crystal's structure, and relaxing or resizing it with learned potentials", "slab": {"atoms": 156, "thickness_A": 25.7, "surface_cell": {"a": 6.12, "b": 12.24, "gamma": 86.8}}}, "ground_state": {"method": "r²SCAN", "program": "dft", "energy_above_hull_meV_per_atom": 57, "magnetic_order": "none"}, "notes_on_the_results": {"notes": ["Relaxing forms new Mg–O bonds of 2.07 Å in place of severed ones.", "It moves Mg atoms by up to 1.4 Å, so the values are of a face that has rearranged, and may no longer end as it was cut.", "Another cut of this face gives 0.93 J/m²."]}, "run_times": {"this_property": ["The learned potential PET-OMat, first guess at the structure, which DFT may not use (26 atoms): 10 s on 4 vCPUs (Intel Xeon).", "The learned potential PET-OMat, screening and relaxations of candidate slabs, 4 runs: from 5.3 min (at most 128 atoms, 1 face) to 14 min (at most 128 atoms, 14 faces) on 16 vCPUs (AMD EPYC), summing to 35 min.", "r²SCAN relaxation in a fixed cell, 8 runs (cell with vacuum): from 21 s (52 atoms, 6 k-points, 6 steps) to 1.9 min (156 atoms, 6 k-points, 8 steps) on 16 vCPUs (AMD EPYC), summing to 7.0 min.", "r²SCAN single point, 14 runs: from 9 s (52 atoms, 3×3×3 k-mesh) to 87 s (156 atoms, 9 k-points, cell with vacuum) on 16 vCPUs (AMD EPYC), summing to 8.1 min.", "r²SCAN single point, 2 runs (26 atoms): 16 s (54 k-points) and 22 s (60 k-points) on 4 vCPUs (AMD EPYC).", "r²SCAN single point with band energies, 4 runs (cell with vacuum): from 55 s (78 atoms, 12 k-points, bands at 17 k-points) to 3.6 min (156 atoms, 9 k-points, bands at 16 k-points) on 16 vCPUs (AMD EPYC), summing to 8.5 min.", "r²SCAN single point with band energies, 2 runs (26 atoms, bands at 1 k-point): 11 s (18 k-points) and 13 s (30 k-points) on 4 vCPUs (AMD EPYC).", "HSE06 single point with band energies (26 atoms, 18 k-points, bands at 3 k-points): 24 s on 16 vCPUs (AMD EPYC).", "HSE06 single point, 4 runs (cell with vacuum): from 56 s (52 atoms, 4 k-points) to 3.2 min (104 atoms, 4 k-points) on 16 vCPUs (AMD EPYC), summing to 7.3 min.", "Together these used 18 vCPU-hours.", "These runs were for 4 cuts of its faces together."]}}